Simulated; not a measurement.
{"formula": "TlInSe2", "space_group": "I4/mcm", "property": "the elastic constants, and the bulk, shear and Young's moduli", "method": {"name": "small strains, starting from the crystal as relaxed in RPBE", "program": "our DFT code", "run_in": "RPBE", "as_run": ["Our DFT code strained the relaxed crystal, in RPBE."], "in_general": "The cell is strained slightly along each independent direction, its atoms are relaxed, and the elastic constants are read from the stresses, in the ground state's own method and magnetic order. The moduli are Hill's means for a dense polycrystal at 0 K. They say how a perfect crystal gives at first, and nothing of when it yields or breaks. Our DFT code, VASP or ABINIT gives the forces and stresses, and our own scripts fit the constants to them. Outside our DFT code they also relax the atoms, and they correct VASP's stress for its cutoff."}, "notes": ["Our DFT code strained the relaxed crystal, in RPBE."], "caution": "Some of these results are doubtful; see the notes after them.", "values": {"bulk_modulus_in_GPa": null, "shear_modulus_in_GPa": null, "Young's_modulus_in_GPa": null}, "structure": {"cell": {"a": 8.557, "c": 7.093}, "sites": [["Tl", "4a", 0, 0, 0.25], ["In", "4b", 0, 0.5, 0.25], ["Se", "8h", 0.1649, 0.6649, 0]], "relaxed_in": "RPBE", "starting_structure": "a measured one from the Crystallography Open Database"}, "notes_on_the_results": {"notes": ["Stiffness: a strain of about 1% moves atoms by up to 0.42 Å, too far for the stresses to be taken as linear in it, so there are no reliable elastic constants. The crystal is very soft along that motion, or unstable. Atoms of the site Tl move furthest, one of them roughly along b, under the strain ε₂ = +1%, ε₅ = −1.5% (x along a and y in the plane of a and b).", "A linear fit to the stresses all the same gives, in GPa, C₁₁ = 6.7, C₁₂ = −2.4, C₁₃ = 5.7, C₃₃ = 59.2, C₄₄ = 1.4, C₆₆ = 6.7 (atoms relaxed under strains of about 1%, x along a and y in the plane of a and b). Hill's mean of those gives a bulk modulus of 6.0 GPa and a shear modulus of 4.2 GPa. These numbers may be far off, and don't count as results."]}, "run_times": {"this_calculation": ["Our DFT code, RPBE relaxation in a fixed cell for the elastic constants, 2 runs (8 atoms, 192 k-points): 38 s (14 steps) and 49 s (15 steps) on 16 vCPUs (AMD EPYC).", "Our DFT code, RPBE relaxation in a fixed cell for the elastic constants, 2 runs (8 atoms, 192 k-points, 4 steps): 61 to 89 s each on 4 vCPUs.", "Together these used 33 vCPU-minutes."]}}